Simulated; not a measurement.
{"compound": "Cu(C11H19O2)(C8H18Si2)", "formula": "C19H37CuO2Si2", "g_per_mol": 417.2, "ligands_with_charges_guessed_from_their_bond_lengths": {"C11H19O2": "CC(C)CC(=O)C=C([O-])C(C)(C)C, bound by 2 O", "C8H18Si2": "C[Si](C)(C)C#C[Si](C)(C)C, bound by 2 C"}, "crystal": "The start is a measured structure (at 173 K, Thompson et al., 2006, doi:10.1021/om060162p; COD 4075258). As it's used here, it's in P2_1/c and is made of molecules, with 4 C19H37CuO2Si2 in a primitive cell.", "method": "Plane-wave PAW DFT in VASP 6.6.1, at 520 eV, without spin–orbit coupling. rev-vdW-DF2 relaxed the crystal, with its cell and in its starting symmetry unless a mode at Γ proved clearly unstable, and the free molecule. r²SCAN-D4, r²SCAN+rVV10 and, in all but the dearest crystals, PBE0-D4 are single points on those structures. The compound is taken to stay this crystal and to evaporate whole: melting, other crystal forms, the loss of a ligand and decomposition weren't calculated, so a value doesn't show that it can be sublimed. Each molecule is in a cube that keeps it over 9 Å from its images, with a dipole correction. The crystal's k-mesh is 2×2×1 for its energies, in a primitive cell of 11.0×11.7×19.9 Å, and repeats over at least 10.5 Å for its relaxation. PBE0's exact exchange is cut off at 7 Å in both phases. No larger or smaller molecule was tried in the vapour. Every method shares rev-vdW-DF2's harmonic vibrations. The crystal has no thermal expansion or disorder, which overstates the entropy of sublimation and the pressure. The gas is ideal, with one conformer and any mirror image. Above its melting point the real pressure is the liquid's, which is lower. The vibrations come from finite differences, of 0.007 Å in the gas and 0.015 Å in the crystal, in a cell of 244 atoms at one k-point, with Phonopy and no dipole–dipole correction. Imaginary modes count as real, and none as under 8 cm⁻¹. By our own approximation, each group that can turn has a weak further spring, so that its entropy tends to a free rotor's and doesn't grow without limit.", "known_errors": ["In a check against measurements, rev-vdW-DF2 met our marks for enthalpies and temperatures, but missed our mark for changes between like compounds. They're mostly halides, carbonyls, cyclopentadienyls and β-diketonates, with no amide or alkoxide. Some vibrations, single points and gases' shapes were redone after its first scores.", "On 69 measured crystals the enthalpy's mean error was 13% in rev-vdW-DF2, 13% in r²SCAN-D4, 19% in r²SCAN+rVV10 and 11% in PBE0-D4, with biases of +8%, +3%, +17% and +3%. Part of that is the measurements', as two of one compound differ by 13% on average, in the 39 that have several. In rev-vdW-DF2 the change between 92 like pairs was off by 14 kJ/mol (81% of its mean size), with the right sign in 40 of the 53 changes of 10 kJ/mol or more.", "On 29, the kelvins at which a measured pressure is reached were off by 8%, 12%, 8% and 12%, in that order of methods, and the pressures by a mean 1.0, 1.6, 1.0 and 1.7 powers of ten. For the 16 metal-organics, hypothetical packings included, log10 of the calculated pressure over the measured one averaged +1.2, +1.9, +0.1 and +2.4, and 9 M(acac)3's entropies of sublimation were 12 to 20% too high, which r²SCAN+rVV10's high enthalpies offset.", "Hypothetical packings were off by 24% in 25 enthalpies and 15% in 6 temperatures, in rev-vdW-DF2. The worst temperature, ZrBr4's, was off by -44%.", "A second DFT program, our DFT code, repeated 44 early crystals' static energies on the same structures. It differed by a mean 1.5% in r²SCAN+rVV10, but was always lower in rev-vdW-DF2: by 4 to 7% for compounds with carbon, and by up to 18% for halides.", "In small crystals, 680 eV (six tested) or finer grids (five) moved the static energies by 0.6% at most. Another 3 Å on the least vacuum and the mesh's least repeat (eleven) moved them by up to 0.3%, or 2% in SbI3. A larger cell for the vibrations moved six crystals' entropies by up to 1.6%, and their lowest optical modes by up to 7%, but in 39 whose first cell had forces of over 0.04 eV/Å it moved the entropy by up to 6%, and in 17 of those a low mode by 10 to 58%. ", "For a random 30 early molecules of over 35 atoms, a longer search of the gas's shapes, from another seed, gained at most 0.6 kJ/mol (0.3% of the static energy). "], "spin": {"net_unpaired_electrons": "0", "about": "No other spin of the crystal's own molecule was calculated."}, "sublimation": [{"change": "Cu(C11H19O2)(C8H18Si2), crystal → Cu(C11H19O2)(C8H18Si2), gas", "static_energy_kJ_per_mol": {"rev-vdW-DF2": 143.8, "r²SCAN-D4": 129.4, "r²SCAN+rVV10": 146.3, "PBE0-D4": 126.9, "range": "19.4 kJ/mol, 14% of their mean size"}, "enthalpy_at_298_K_kJ_per_mol": {"rev-vdW-DF2": 140.1, "r²SCAN-D4": 125.7, "r²SCAN+rVV10": 142.6, "PBE0-D4": 123.2, "range": "19.4 kJ/mol, 15% of their mean size"}, "entropy_at_298_K_and_1_bar_J_per_mol_K": 297, "zero_point_change_kJ_per_mol": -4.0}], "vapour_pressure_over_the_crystal": {"°C": [25, 75, 125, 175], "log10_Pa": {"r²SCAN-D4": [-1.5, 1.6, 5.8], "r²SCAN+rVV10": [-4.5, -0.9, 1.8, 3.8], "PBE0-D4": [-1.1, 2.0, 4.3, 6.1]}, "K_at_which_it_is_133_Pa_(1_Torr)": {"rev-vdW-DF2": 399, "r²SCAN-D4": 357, "r²SCAN+rVV10": 406, "PBE0-D4": 350, "range": "56 K, 15% of their mean size"}}, "parts_of_the_first_static_energy_kJ_per_mol": {"parting_the_rigid_molecules_in_rev-vdW-DF2": 152.0, "their_relaxing_in_the_gas_in_rev-vdW-DF2": -8.2, "the_D4_term_of_r²SCAN-D4": 93.2, "the_D4_term_of_PBE0-D4": 153.9}, "in_rev-vdW-DF2": {"mean_bonds_Å": {"measured": {"Cu–O": 1.925, "Cu–C": 1.971}, "relaxed_crystal": {"Cu–O": 1.936, "Cu–C": 1.968}, "gas": {"Cu–O": 1.927, "Cu–C": 1.958}}, "crystal": {"density_g_per_cm3": 1.216, "short_contacts_between_molecules_Å": {"O···H": 2.45, "C···H": 2.76, "H···H": 2.25, "Cu···C": 3.37}, "lowest_optical_modes_at_Γ_cm-1": "25 25 26 31 32 36 41 41 42 44 44 45", "space_group": "P2_1/c", "hall_symbol": "-P 2ybc", "cell_Å_and_degrees": [11.745, 19.937, 10.978, 90.0, 117.583, 90.0], "fractional_sites": "Cu 0.7276 0.6288 0.1720; Si 0.9851 0.5348 0.2698; Si 0.8206 0.7122 0.4603; O 0.5738 0.6831 0.1069; O 0.6787 0.5781 0.0046; C 0.4705 0.6274 0.8881; C 0.4776 0.6745 0.9868; C 0.5692 0.5842 0.8975; C 0.8983 0.6007 0.3141; C 0.8578 0.6473 0.3623; C 0.2930 0.6765 0.1143; C 0.2197 0.7904 0.0066; C 0.6737 0.5082 0.7948; C 0.4522 0.4839 0.7643; C 0.4908 0.5809 0.6399; C 0.3663 0.7227 0.9476; C 0.3302 0.7397 0.0617; C 0.5469 0.5398 0.7737; C 0.8807 0.4580 0.2106; C 0.1402 0.5129 0.4242; C 0.0136 0.5714 0.1288; C 0.6724 0.6826 0.4679; C 0.7882 0.7928 0.3623; C 0.9596 0.7228 0.6368; H 0.3807 0.6267 0.7924; H 0.3738 0.6410 0.1604; H 0.2121 0.6505 0.0293; H 0.2626 0.6889 0.1927; H 0.2403 0.8331 0.9560; H 0.2008 0.8104 0.0892; H 0.1300 0.7669 0.9294; H 0.6558 0.4751 0.7071; H 0.7180 0.4781 0.8893; H 0.7431 0.5471 0.8015; H 0.4359 0.4495 0.6791; H 0.3586 0.5047 0.7455; H 0.4910 0.4546 0.8604; H 0.4786 0.5483 0.5534; H 0.3963 0.6021 0.6154; H 0.5551 0.6226 0.6464; H 0.3942 0.7696 0.9142; H 0.2811 0.7030 0.8570; H 0.4151 0.7626 0.1478; H 0.7835 0.4704 0.1300; H 0.8732 0.4336 0.2968; H 0.9234 0.4215 0.1679; H 0.1934 0.4760 0.3950; H 0.1237 0.4900 0.5060; H 0.2024 0.5570 0.4670; H 0.9212 0.5818 0.0380; H 0.0691 0.5365 0.0989; H 0.0679 0.6188 0.1621; H 0.5925 0.6786 0.3628; H 0.6453 0.7186 0.5263; H 0.6875 0.6332 0.5181; H 0.7063 0.7865 0.2592; H 0.8723 0.8097 0.3511; H 0.7643 0.8323 0.4169; H 0.0454 0.7410 0.6307; H 0.9846 0.6755 0.6952; H 0.9345 0.7603 0.6945"}, "gas": {"Cu(C11H19O2)(C8H18Si2)": {"search": "The learned potential OrbMol-v2 relaxed 56 shaken starts, with any groups turned, and no other isomer tried. DFT relaxed the shape that it has in the crystal's start, and the potential's lowest. The second ended lower, by 1.7 kJ/mol.", "ligand_atoms_at_bonding_distance": "Cu has 2 C and 2 O", "dipole_D": 0.25, "symmetry_within_0.3_Å": {"symmetry_number": 1, "is_chiral": true}, "lowest_modes_cm-1": "11 14 22 28 34 37 40 45 58 67 81 96", "structure_Å": "Cu -0.024 -0.164 -0.389; Si 2.142 -2.630 -0.910; Si -2.357 -1.457 -2.394; O 1.387 0.521 0.732; O -1.319 1.217 -0.031; C 0.085 2.383 1.509; C 1.241 1.579 1.448; C -1.108 2.186 0.790; C 0.499 -1.840 -1.251; C -0.672 -1.538 -1.627; C 1.935 0.294 4.118; C 4.276 1.198 3.840; C -2.624 3.720 -0.453; C -3.500 2.329 1.451; C -2.039 4.310 1.910; C 2.449 1.958 2.281; C 2.989 0.788 3.124; C -2.299 3.150 0.942; C 3.475 -1.398 -1.376; C 2.272 -4.202 -1.933; C 2.202 -3.006 0.927; C -2.466 0.159 -3.338; C -3.606 -1.494 -0.995; C -2.570 -2.933 -3.539; H 0.139 3.238 2.179; H 1.660 1.097 4.824; H 2.316 -0.555 4.707; H 1.017 -0.034 3.606; H 5.047 1.527 3.126; H 4.688 0.359 4.423; H 4.088 2.030 4.540; H -3.504 4.380 -0.393; H -2.839 2.910 -1.163; H -1.779 4.309 -0.845; H -3.728 1.505 0.761; H -4.389 2.975 1.534; H -3.293 1.901 2.446; H -2.935 4.950 1.958; H -1.830 3.954 2.930; H -1.198 4.939 1.579; H 3.240 2.291 1.583; H 2.208 2.813 2.935; H 3.220 -0.034 2.424; H 3.357 -0.479 -0.781; H 3.421 -1.129 -2.442; H 4.476 -1.815 -1.179; H 3.235 -4.707 -1.750; H 2.204 -3.981 -3.009; H 1.466 -4.908 -1.679; H 2.077 -2.077 1.504; H 3.168 -3.459 1.202; H 1.403 -3.705 1.220; H -1.718 0.204 -4.144; H -2.287 1.004 -2.655; H -3.463 0.282 -3.791; H -3.422 -0.655 -0.308; H -3.537 -2.431 -0.420; H -4.633 -1.407 -1.385; H -3.565 -2.918 -4.012; H -2.471 -3.880 -2.987; H -1.814 -2.925 -4.339"}}}, "doubts": ["Some of these results are doubtful; see the notes after them."], "notes_on_the_results": {"doubts": ["Free Cu(C11H19O2)(C8H18Si2) has 2 modes under 15 cm⁻¹ in size. Unless it's only a group's turning, such a mode swings too far in the harmonic model, and each may overstate the pressure two to four times."]}, "run_times": ["r²SCAN single point on a molecule, to choose its spin, in VASP (61 atoms): 105 s on 16 vCPUs (AMD EPYC).", "rev-vdW-DF2 relaxation of a crystal and its cell in VASP (244 atoms): 1,428 s on 32 vCPUs (AMD EPYC).", "rev-vdW-DF2 force constants of a crystal by finite differences in VASP, 11 runs (244 atoms): 2,421 to 3,627 s each on 32 vCPUs (AMD EPYC, Intel Xeon).", "phonons and free energies from the force constants, in Phonopy (244 atoms): 11 s on 4 vCPUs (Intel Xeon).", "single points on a crystal, up to r²SCAN+rVV10, in VASP (244 atoms): 1,870 s on 32 vCPUs (AMD EPYC).", "single points on a crystal, up to PBE0, in VASP (244 atoms): 17,329 s on 32 vCPUs (Intel Xeon).", "rev-vdW-DF2 single point on a molecule in its crystal's shape, in VASP (61 atoms): 245 s on 16 vCPUs (AMD EPYC).", "a search of a molecule's shapes, with the learned potential OrbMol-v2 (61 atoms): 167 s on 8 vCPUs (Intel Xeon).", "rev-vdW-DF2 relaxation of a molecule in VASP, 2 runs (61 atoms): 1,332 to 2,607 s each on 16 vCPUs (Intel Xeon).", "rev-vdW-DF2 force constants of a molecule by finite differences in VASP, 12 runs (61 atoms): 2,531 to 3,860 s each on 16 vCPUs (AMD EPYC, Intel Xeon).", "single points on a molecule, up to r²SCAN+rVV10, in VASP (61 atoms): 1,322 s on 16 vCPUs (AMD EPYC).", "single points on a molecule, up to PBE0, in VASP (61 atoms): 465 s on 16 vCPUs (Intel Xeon)."]}